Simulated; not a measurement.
{"formula": "FeTa3(PO4)6", "space_group": "R3", "property": "magnetic ordering temperature, exchange couplings and magnons", "method": {"name": "r²SCAN+U (U = 2.5 eV on Fe) fit to collinear orders' energies, with a classical Monte Carlo", "program": "The DFT code and UppASD 6.0.2", "known_error": "On oxides and fluorides with a U it was mostly too low, and came within a quarter of the measured ordering temperature for 7 of 9 in our first test but only 1 of 11 in a second, where it gave 0.1 to 2 times the measured one, and it was far too high for a ferromagnetic iodide."}, "notes": ["These values belong to the calculated collinear order, which may well not be the real one, and another order would have others.", "The couplings are from the energies of collinear orders, with the relaxed crystal held. 6 runs were made, in cells of up to 68 atoms. The k-meshes have 12 to 16 points.", "The Curie–Weiss temperature is much rougher than an ordering temperature, and can have the wrong sign where couplings compete.", "With the same couplings, quantum spins S would have mean-field and Curie–Weiss temperatures (S + 1)/S times as large as these classical ones.", "With a U the couplings and magnons may still be too strong. Classical spins order too low, which can hide that in the temperature.", "The values leave out spin–orbit coupling.", "The remaining notes are on the crystal's structure and ground state.", "In our tests on oxides, the gap in r²SCAN with a U missed measured ones by 0.5 eV on average, and was about as often too wide as too narrow.", "r²SCAN+U can choose the wrong magnetic order, or give one to a crystal that really has none."], "caution": "Some of these results are doubtful; see the notes after them.", "values": {"curie_temperature_K": null}, "structure": {"cell": {"a": 8.631, "c": 22.273}, "sites": [["Fe", "3a", 0, 0, 0.001], ["Ta", "3a", 0, 0, 0.2174], ["Ta", "3a", 0, 0, 0.5004], ["Ta", "3a", 0, 0, 0.7157], ["P", "9b", 0.0029, 0.2803, 0.1065], ["P", "9b", 0.0039, 0.717, 0.6092], ["O", "9b", 0.0119, 0.8229, 0.5525], ["O", "9b", 0.0169, 0.824, 0.2669], ["O", "9b", 0.0473, 0.2086, 0.7636], ["O", "9b", 0.0537, 0.21, 0.0534], ["O", "9b", 0.1512, 0.4749, 0.1185], ["O", "9b", 0.1756, 0.7179, 0.6171], ["O", "9b", 0.1614, 0.4717, 0.8309], ["O", "9b", 0.1753, 0.711, 0.3296]], "relaxed_in": "r²SCAN+U (U = 2.5 eV on Fe)", "starting_structure": "a guess, made by putting other elements into another crystal's structure, and relaxing or resizing it with learned potentials"}, "ground_state": {"method": "r²SCAN+U", "program": "dft", "energy_above_hull_meV_per_atom": 0, "magnetic_order": "ferromagnetic", "kind_of_order_is_decided_in_this_method": false}, "notes_on_the_results": {"notes": ["The fit is too poor for any of the figures below to be given as a value. Such a misfit comes from couplings of more than two spins, from orbitals that are filled differently in different orders, or from longer couplings than could be fitted.", "They are fitted to E = −Σ J e·e over pairs of unit vectors, so a positive J favours parallel spins. There are 2 couplings, out to 8.9 Å, which take in those of longer bonds. Of the couplings, 1 is too small to tell from none, and taken as none. The fit misses the energies by 0.05 meV per spin, where those energies span 0.21 meV per spin. The spins are Fe 5.0 μB, by the orders' net moments.", "The chief couplings in meV, each with the first atom's number of such neighbours: Fe–Fe −0.03 (6 at 8.94 Å).", "All of one atom's couplings add up to: Fe −0.16 meV.", "Cooled in UppASD, the model ends in another collinear order, 0.16 meV per spin below this order. In that state the Fe–Fe pairs at 8.94 Å that are parallel in this order have a mean cosine of −1.00.", "In a classical Monte Carlo (UppASD) the cooled state orders at 0.45 K, against 0.63 K in mean field. That state isn't the collinear order that was calculated. The order's stiffness depends on distant couplings, which stand in for all longer ones, so the Monte Carlo's figure is rough. The Curie–Weiss temperature is −0.63 K.", "The remaining notes are on the crystal's structure and ground state.", "The magnetic order is undecided, since the lowest states are too close to rank with confidence. The spins lie 8.6 Å or more apart and hardly couple, so they would be paramagnetic at all but the lowest temperatures."]}, "run_times": {"this_property": ["r²SCAN+U single point, 6 runs (68 atoms, spin-polarised): from 18 s (16 k-points) to 51 s (12 k-points) on 16 vCPUs (AMD EPYC), summing to 3.7 min.", "UppASD, classical Heisenberg Monte Carlo temperature scan with the model's ground state (1 spin and 3 couplings per cell, supercells of some thousands of spins): 28 s on 16 vCPUs (AMD EPYC).", "Together these used 67 vCPU-minutes."]}}